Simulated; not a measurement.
{"formula": "BaSc2S4", "space_group": "Cmcm", "property": "band gap under pressure", "method": {"name": "r²SCAN, from cells of slightly less and more volume with the shape and atoms relaxed, at 0 K", "program": "dft", "known_error": "In our tests of r²SCAN on nine mostly stiff crystals without moments, the gap's dE/d ln V was on average 1.0 eV from the measured one and its dE/dP 7 meV per GPa, though a soft crystal's error per GPa can be many times that."}, "notes": ["The remaining notes are on the crystal's structure and ground state.", "The gap in r²SCAN is typically 20 to 30% too narrow, by our tests."], "caution": "The crystal's structure or ground state is in some doubt; see the notes after the results.", "structure": {"cell": {"a": 3.881, "b": 12.588, "c": 13.099}, "sites": [["Ba", "4c", 0, 0.1087, 0.25], ["Sc", "8f", 0, 0.3642, 0.0658], ["S", "4a", 0, 0, 0], ["S", "4c", 0, 0.4208, 0.25], ["S", "8f", 0, 0.2649, 0.6053]], "relaxed_in": "r²SCAN", "starting_structure": "a calculated one from the Alexandria database"}, "values": {"gap_slope_with_pressure_meV_per_GPa": -40.0, "gap_slope_with_log_volume_eV": 2.84, "least_direct_gap_slope_with_log_volume_eV": 2.54, "hydrostatic_bulk_modulus_GPa": 71.2}, "ground_state": {"method": "r²SCAN", "program": "dft", "energy_above_hull_meV_per_atom": 37, "band_gap_eV": 1.22, "magnetic_order": "none"}, "notes_on_the_results": {"notes": ["With 2% less and more volume (steps of 0.02 in ln V), and the shape and atoms relaxed, the pressure changes by +1.48 and −1.36 GPa, which is a bulk modulus of 71.2 GPa. Each 1% of volume changes a by 0.32%, b by 0.35% and c by 0.33%.", "The r²SCAN gap changes by −58 meV when squeezed and by +56 meV when stretched, so dE/d ln V is 2.84 eV and dE/dP is −40.0 meV per GPa.", "The least direct gap changes by −52 meV when squeezed and by +50 meV when stretched, so its dE/d ln V is 2.54 eV and its dE/dP is −35.7 meV per GPa.", "The remaining notes are on the crystal's structure and ground state.", "The crystal lies 37 meV per atom above another structure of this formula, one built by analogy with a form of SrSc₂S₄, in space group Pnma."]}, "run_times": {"this_property": ["r²SCAN relaxation in a fixed cell, 6 runs (14 atoms, 180 k-points): from 9 s (1 step) to 18 s (4 steps) on 16 vCPUs (AMD EPYC), summing to 83 s.", "r²SCAN single point with band energies, 3 runs (14 atoms, 40 k-points, bands at 32 k-points): 15 to 17 s each on 4 vCPUs (AMD EPYC), summing to 48 s.", "Together these used 25 vCPU-minutes."]}}